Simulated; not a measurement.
{"formula": "GeSeS", "space_group": "P2_1/c", "property": "point defect", "of": {"defect": "interstitial S"}, "method": {"name": "r²SCAN+rVV10 supercell at one k-point, searched from several starting structures in PBEsol, corrected for its size, and set against HSE06's band edges", "program": "VASP 6.6.1, with our DFT code for the band edges and the permittivity, and pydefect 0.10.1 for the correction", "known_error": "This sort of defect wasn't checked systematically, but donors' levels deeper than 0.1 eV were 0.4 eV from measured ones on average, and anion vacancies' 0.6 eV; formation energies were 0.5 eV off for Schottky and Frenkel pairs, nearly all in halides, and a like calculation of neutral oxygen vacancies was 0.8 eV off."}, "notes": ["Charges from +2 to −2 were calculated, in a supercell of 48 atoms whose images lie 11.5 Å apart. There, at one mean-value k-point, away from Γ, VASP relaxed 36 defect structures with PBEsol, and then, with r²SCAN+rVV10, the best at each charge that the defect held. A relaxation stops, often at its first step in the second functional, once it is predicted to gain under 4 meV more in the first or 8 meV in the second, and that gain is counted. One that runs out of steps may have up to 50 meV left. The size correction (after Kumagai and Oba) uses a static permittivity of 5.7 to 8.2 by axis.", "The remaining notes are on the crystal's structure and ground state.", "The gap in r²SCAN+rVV10 is typically 20 to 30% too narrow, by our tests."], "caution": "Some of these results are doubtful; see the notes after them.", "structure": {"cell": {"a": 6.207, "b": 8.434, "c": 5.989, "beta": 99.86}, "sites": [["Ge", "4e", 0.1269, 0.1388, 0.1275], ["Se", "4e", 0.2529, 0.6076, 0.5073], ["S", "4e", 0.2533, 0.1385, 0.4985]], "relaxed_in": "r²SCAN+rVV10", "starting_structure": "a calculated one, made by putting other elements into a structure from the Materials Project or the Crystallography Open Database and relaxing it with the learned potential PET-OMat"}, "values": {"host_band_gap_eV": 2.61, "stable_charges": [1, 0], "transition_levels": [{"charges": "+1/0", "above_valence_band_eV": 0.35, "below_conduction_band_eV": 2.26}], "formation_energy_with_fermi_level_at_valence_band_top_eV": {"+2": 0.42, "+1": 0.4, "0": 0.75, "-1": 4.3}, "formation_energy_with_fermi_level_in_mid_gap_eV": 0.75, "growth_for_these_energies": {"favours_the_defect": "most", "chemical_potentials_from_elements_at_0_K_eV": {"S": -0.15}, "in_equilibrium_with": ["the phases into which the crystal would decompose, in its place", "elemental Se", "solid GeS₂ from the Materials Project", "solid GeSe₂ from the Materials Project"]}, "opposite_growth": {"chemical_potentials_from_elements_at_0_K_eV": {"S": -0.57}, "in_equilibrium_with": ["the phases into which the crystal would decompose, in its place", "solid GeS₂ from the Materials Project", "solid GeSe₂ from the Materials Project", "solid GeSe from Alexandria"], "adds_to_formation_energy_eV": 0.42}, "unpaired_electrons": {"+1": 1, "0": 0}, "capture_of_a_carrier": {"charge_before": 1, "captures": "electron", "zero_phonon_line_eV": 2.26, "relaxation_energy_eV": 0.27, "mean_phonon_energy_meV": 32, "huang_rhys_factor": null, "classical_barrier_to_nonradiative_capture_eV": null, "emission_peak_if_radiative_eV": 1.99, "emission_width_at_300_K_eV": 0.3}}, "ground_state": {"method": "r²SCAN+rVV10", "program": "our DFT code", "energy_above_hull_meV_per_atom": 7, "magnetic_order": "none"}, "notes_on_the_results": {"notes": ["Aligned by the mean electrostatic potential, HSE06's valence-band top lies 0.32 eV below r²SCAN+rVV10's, and its conduction-band bottom 0.32 eV above r²SCAN+rVV10's, whose gap is 1.97 eV with the supercell's settings. Unless it is said below, a deep level stays put while those edges move, so its depth changes by that edge's shift.", "At a charge of 0, it has 1 Ge at 2.22 Å and 1 Se at 2.24 Å, and one Se atom has moved 1.3 Å away from it. At a charge of +1, with one unpaired electron and 63% of the atoms' spin on one Se and one S, it has 1 Se at 2.17 Å and 1 Ge at 2.27 Å, and one Se atom has moved 1.2 Å away from it.", "At a charge of +2 it or the atoms near it can rearrange, but the best such structure that was found misses being stable by 0.02 eV where it comes nearest: it has 2 Ge at 2.27 to 2.31 Å and 1 Se at 2.65 Å, and one Se atom has moved 2.5 Å away from it.", "These energies put the crystal 7 meV per atom above its competing phases of other formulas, which is within the functional's error, so it is taken as level with them, which narrows the chemical potentials' range or fixes them. From its element at 0 K, whatever else that would form, it costs 0.15 eV less.", "At a charge of +1 the defect can capture an electron from the conduction-band bottom, which frees 2.26 eV. The atoms then move, by 3.4 amu^½ Å in mass-weighted distance, and give 0.27 eV to phonons, so the emission peaks at 1.99 eV. Of that relaxation, 0.08 eV is the correction for the cell's size, mostly for the ions' polarisation beyond it. The motion and its forces are only those within the cell. By the forces that set off that motion, the phonons' mean energy is 32 meV. That makes the band 0.22 eV wide at half its height in the cold, and 0.30 eV at 300 K. The classical barrier to capture and the Huang–Rhys factor are too sensitive to the small forces that were left on the initial structure to be given. Any error in HSE06's gap passes into these energies. Stiff modes rule the phonons' mean energy, so a Huang–Rhys factor made from it would be a lower bound. In our tests in GaN, this method's emission peaks were 0.15 to 0.9 eV too low.", "At a charge of −2 at least one starting structure didn't settle, or rearranged the whole cell, and is left out. At charges of +2, 0 and −2, 16 of the structures began with this S exchanged with a nearby Se, or sharing its site. Low-lying results were relaxed at neighbouring charges too. At least one of those runs didn't settle, or rearranged the whole cell, and is left out. The promising ones were relaxed with r²SCAN+rVV10 too, and were to count only where they lay over 0.05 eV below the best other structure. In VASP's runs with r²SCAN+rVV10, those led to a lower structure than the rest of the search did, by 0.33 eV at +2. At +2 this S has taken the place of one Se, and lies 0.37 Å from that site. So the defect is there really S on Se's site, with an interstitial Se 2.65 Å away. At +2 that Se has 2 S at 2.37 to 2.65 Å and 1 Se at 2.49 Å. No barrier between the forms was calculated, so a higher one may persist, with other levels. At +1 a structure with this S on Se's site and one with it sharing Se's site are about equally low, so which of them the defect takes is uncertain. At 0 a structure with this S on Se's site and one with it sharing Se's site are about equally low, so which of them the defect takes is uncertain. Once this S has the site of one Se, and that atom lies about 3.9 Å away or more, the two are taken as separate defects, and aren't counted here. Those may together cost less.", "Where this defect's charge is +2, an atom has left its site, or a carrier lies some way off, so the defect has no clear centre. The size correction's point charge is then put at whichever of several places, among the defect's parts, makes the correction largest. One point charge describes so extended a defect only roughly, so that energy and its levels are less sure.", "With the Fermi level at the valence-band top, the formation energy is 7.04 eV at a charge of −2. By these runs that charge is never stable, and in a larger cell the defect may not keep it.", "Each charge's spin was chosen at a k-point that splits degenerate levels, and in PBEsol unless another came close there, so a higher one may be the true one. Only its likeliest places were calculated, so a lower one may have been missed. Only the nearest neighbours are listed, so longer bonds may be left out. HSE06 often makes so wide a gap too narrow, by a few tenths of an eV or, in the widest, by over 2 eV, so levels may lie further from one edge or both than is given, and one just inside the true gap may be missed. The edges' error also passes into the formation energies of charged states, and of those with a shallow or localised carrier."]}, "run_times": {"this_property": ["Our DFT code, r²SCAN single point, 2 runs (12 atoms): 9 s (36 k-points) and 17 s (126 k-points) on 4 vCPUs (AMD EPYC).", "Our DFT code, r²SCAN single point with band energies, 2 runs (12 atoms, 36 k-points): 8 s (bands at 56 k-points) and 12 s (bands at 95 k-points) on 16 vCPUs (AMD EPYC).", "Our DFT code, r²SCAN single point with band energies, 3 runs (12 atoms): from 13 s (36 k-points, bands at 30 k-points) to 17 s (60 k-points, bands at 4 k-points) on 4 vCPUs (AMD EPYC), summing to 46 s.", "Our DFT code, HSE06 single point with band energies (12 atoms, 45 k-points, bands at 6 k-points): 2.6 min on 16 vCPUs (AMD EPYC).", "Our DFT code, r²SCAN DFPT Γ-point phonons, permittivity and Born charges with their ground state (12 atoms, 60 k-points, further k-points of its own for the field's response): 53 s on 16 vCPUs (AMD EPYC).", "pydefect, finite-size charge corrections, 31 runs: 1 to 4 s each on 4 vCPUs, summing to 73 s.", "Its runs, timed or not, include those on the perfect crystal, and any on an element, but not those behind its hull of competing phases."]}}